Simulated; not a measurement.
{"formula": "LiNbS2", "space_group": "P6_3/mmc", "property": "electronic permittivity and Born charges", "method": {"name": "HSE06 perturbation theory, with the ions held, on the structure from r²SCAN", "program": "dft", "known_error": "In our tests of HSE06 on 19 crystals without moments, the electronic permittivity was typically 2% from the measured one, and at worst 35% too low."}, "notes": ["The indices and the reflectance, at normal incidence, hold well below the gap and above the vibrations, and the polarisability is by Clausius and Mossotti's relation. A single permittivity is a mean over directions, and the single index and the reflectance follow from the mean electronic permittivity. The principal indices are listed lowest first, and the birefringence is their spread.", "Tensors have x along a and y in the plane of a and b, and a Born tensor is that of the atom at its site's listed position, with a row for each direction of the field.", "The structure's stability wasn't tested in HSE06."], "caution": "Some of these results are doubtful; see the notes after them.", "structure": {"cell": {"a": 3.371, "c": 12.891}, "sites": [["Li", "2a", 0, 0, 0], ["Nb", "2b", 0, 0, 0.25], ["S", "4f", "1/3", "2/3", 0.1281]], "relaxed_in": "r²SCAN", "starting_structure": "a measured one from the Crystallography Open Database"}, "values": {"electronic_permittivity": 11.4, "refractive_index": 3.37, "principal_refractive_indices": [2.483, 3.738, 3.738], "birefringence": 1.255, "reflectance_below_the_gap": 0.294, "electronic_polarisability_Å3_per_formula_unit": 11.7, "electronic_permittivity_tensor": [[14.0, 0, 0], [0, 14.0, 0], [0, 0, 6.16]], "born_charges_e": [{"site": "Li", "mean": 1.42, "tensor": [[1.06, 0, 0], [0, 1.06, 0], [0, 0, 2.13]]}, {"site": "Nb", "mean": -0.04, "tensor": [[-0.18, 0, 0], [0, -0.18, 0], [0, 0, 0.22]]}, {"site": "S", "mean": -0.69, "tensor": [[-0.44, 0, 0], [0, -0.44, 0], [0, 0, -1.18]]}]}, "ground_state": {"method": "r²SCAN", "program": "dft", "energy_above_hull_meV_per_atom": 0, "magnetic_order": "none"}, "notes_on_the_results": {"notes": ["Where the gap without exact exchange is narrow or closed, as it is here, HSE06's electronic permittivity can be far off.", "The remaining notes are on the crystal's structure and ground state.", "At its size, the gap in r²SCAN is typically 20 to 40% too narrow, by our tests, and can be under half the real one."]}, "run_times": {"this_property": ["HSE06 single point (8 atoms, 54 k-points): 7 s on 16 vCPUs (AMD EPYC).", "HSE06 DFPT permittivity and Born charges with their ground state (8 atoms, 54 k-points, 1,664-point k-mesh for the field's response in a reduced basis, 16-point k-mesh for the exact exchange in that response): 8.5 min on 32 vCPUs (Intel Xeon).", "Together these used 4.6 vCPU-hours."]}}